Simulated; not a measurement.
{"material": "amorphous SiO₂/largely crystalline HfO₂ with an oxide layer of 75% P and 25% Al", "family": "dipole layers between amorphous silica and largely crystalline hafnia", "design": {"dopant": "P", "codopant": "Al", "share": 25}, "added_cations_1e14_per_cm2": {"Al": 1.81, "P": 5.44}, "method": "Learned potentials made this structure. NEP89 quenched the two films, and PET-MAD relaxed them, and then, with every mass set to 25 u, melted the middle of the stack at 5000 K, held it at 3200 K for 4.5 ps, cooled it to 1400 K in 9 ps and then to 100 K, and relaxed it. r²SCAN at 500 eV (PAW, Γ point, dipole correction) then relaxed it for up to 12 steps, towards 0.12 eV/Å. Atoms tagged 0 stayed where the potentials put them, and those tagged 2 moved as one body. The undoped stacks' and crystalline oxides' values were calculated beforehand in the DFT code, with the same PAW files. A threshold shift is the vacuum step of a blank, which is the same stack with a layer of HfO₂, less this stack's. In trials with P alone, no chain of bonds joined the silica to the hafnia in 3 of 16 cells. The shift of such a cell is that of two separate faces with the oxide between them, and not of a bonded gate stack.", "check_against_measurements": "This method missed its check: for six elements, differences between mean shifts were 0.32 V off, where 0.25 was allowed and predicting no change gives 0.44. That supports a large change's direction, and not its size. The other quantities are unchecked. Measured with Al alone, in other stacks: +40 mV for each 10¹⁴/cm² (Suarez-Segovia et al., IEEE Electron Device Letters), and +0.12 V for 0.56 nm of its oxide (Zheng et al., IEEE Transactions on Electron Devices, 2022). No measured shift was compared for P.", "limits": "There is no silicon channel, gate metal or fixed charge, and the layer was put at the interface by hand. The potentials have no explicit long-range electrostatics. PET-MAD's energies favour large dipoles more than r²SCAN's do, so it probably exaggerates differences between layers. The slab's free faces can set its gap. The melt's height is fixed by an assumed volume for each oxide, which the added thickness mostly repeats.", "note": "This is one small glass. Its step scatters from glass to glass by 0.6 to 1.2 V, depending on the layer, so only the mean of many is a prediction. A state's shares are as the DFT code divides it among the atoms, and another division would give other shares.", "zero_of_the_shifts": "The blank only adds HfO₂ to HfO₂, which should shift nothing, yet its vacuum step lies 0.26 ± 0.05 V from that of the stack with no layer, for an unknown cause. So the zero of these shifts is unsure by about that much, and those from the blank were mostly more negative than the measured ones.", "threshold_shift_of_all_cells_V": {"mean": -0.291, "standard_error": 0.093, "cells": 126, "mean_from_the_stack_with_no_layer": -0.027}, "r2SCAN": {"vacuum_step_hafnia_less_silica_eV": -0.074, "slab_gap_eV": 3.689, "highest_filled_state_shares": {"Si": 0.0, "O": 0.96, "Hf": 0.04, "Al": 0.0, "P": 0.0}, "lowest_empty_state_shares": {"Si": 0.0, "O": 0.38, "Hf": 0.61, "Al": 0.0, "P": 0.0}, "threshold_shift_V": -1.542, "largest_force_left_eV_per_angstrom": 0.097, "dopants": {"Al": {"effective_coordination_number": 4.34, "oxygen_bond_angstrom": 1.797, "share_of_its_oxygens_on_Si": 0.11, "share_of_its_oxygens_on_Hf": 0.22}, "P": {"effective_coordination_number": 3.94, "oxygen_bond_angstrom": 1.538, "share_of_its_oxygens_on_Si": 0.0, "share_of_its_oxygens_on_Hf": 0.7}}, "Si_O_Si_bridges": 48, "oxygens_on_one_Si": 0, "O_O_bonds": 0}, "structure_from_the_learned_potentials": {"cell_angstrom": [10.5, 10.5, 30.0], "elements": "Si O Si O O O O O O Si O O O O Si Si O Si O Si O O O O Si O Si Si O O Si O O Si Si Si O O O Si O Si O O O Si Si Si Si O O O O O O O O O O O Si Si O O Si O O Si O O O O Hf O O O O O O O O O O O Hf Hf Hf O Hf O O O O O Hf Hf O O Hf O Hf O O O Hf O O O O Hf Hf O O Hf O O O O Hf Hf O O Hf Hf O O Hf O O Hf O O O Hf Hf O O O Hf O Hf O Hf O O O Al P O O P O O O P O O O O P P O O O O O O P Al O", "tags": "11101010110010101110000110000110000010011010110111100110111000100001110011112122211211121222111221212222121122212221211121121112211112211221222211111111111111111111111111", "positions_angstrom": [[5.254, 9.516, 11.505], [10.171, 1.082, 10.298], [2.502, 8.841, 11.56], [9.895, 1.526, 6.241], [6.05, 2.744, 12.344], [2.95, 8.216, 5.519], [4.01, 8.716, 12.369], [3.954, 6.67, 8.944], [8.608, 2.27, 12.206], [9.74, 1.174, 11.886], [7.539, 0.433, 5.473], [5.524, 9.154, 5.444], [1.506, 7.587, 11.783], [8.316, 4.594, 7.885], [8.033, 9.271, 11.553], [4.426, 3.384, 8.767], [3.394, 2.054, 12.624], [7.231, 4.518, 9.06], [1.928, 2.138, 10.575], [0.412, 2.685, 6.784], [1.203, 8.597, 7.43], [1.874, 0.763, 8.408], [1.94, 2.366, 6.368], [7.455, 5.909, 9.896], [8.325, 6.098, 11.267], [10.326, 4.081, 6.219], [7.068, 9.426, 5.914], [8.041, 10.284, 8.514], [0.317, 2.795, 8.413], [5.382, 8.626, 10.152], [2.004, 1.433, 12.042], [9.375, 7.399, 7.464], [2.1, 6.208, 7.013], [9.219, 7.242, 5.847], [4.06, 9.236, 6.174], [2.875, 1.327, 7.218], [0.554, 1.652, 12.75], [3.12, 4.274, 8.438], [8.546, 5.795, 5.522], [7.472, 3.328, 11.771], [6.619, 9.494, 12.328], [1.636, 7.568, 6.24], [8.22, 7.667, 11.685], [5.764, 4.244, 8.414], [7.48, 3.329, 10.143], [4.723, 2.114, 11.649], [8.265, 1.59, 6.35], [4.151, 8.254, 9.163], [0.615, 6.854, 10.608], [4.498, 3.007, 10.331], [7.787, 9.915, 10.062], [0.289, 7.352, 5.314], [3.415, 0.221, 6.175], [9.944, 5.889, 11.153], [2.872, 8.848, 9.984], [9.588, 9.929, 8.178], [4.519, 6.29, 13.898], [4.872, 0.546, 11.194], [9.196, 10.169, 12.244], [7.849, 1.303, 7.928], [10.303, 8.498, 8.228], [2.657, 5.803, 8.488], [1.526, 5.975, 9.622], [7.112, 9.356, 7.546], [8.732, 4.411, 6.341], [4.313, 8.902, 7.725], [8.168, 8.371, 5.313], [0.914, 1.664, 9.401], [2.012, 10.3, 11.97], [10.453, 8.083, 9.776], [4.19, 2.051, 7.864], [7.878, 3.098, 5.848], [4.136, 7.91, 17.901], [7.536, 8.882, 15.511], [1.937, 10.206, 15.68], [5.706, 6.398, 18.314], [0.779, 4.256, 24.686], [4.165, 4.87, 16.137], [4.281, 4.256, 24.686], [0.78, 9.505, 24.687], [9.532, 1.847, 22.677], [4.021, 2.744, 18.086], [3.178, 6.262, 18.573], [7.78, 9.504, 24.686], [6.082, 10.007, 20.143], [5.521, 1.852, 17.229], [6.082, 6.568, 20.29], [4.282, 9.505, 24.686], [2.453, 6.586, 20.474], [6.031, 9.822, 22.867], [6.029, 1.849, 22.677], [9.532, 9.822, 22.866], [6.588, 0.685, 15.855], [5.22, 9.39, 14.704], [7.962, 4.795, 16.584], [2.53, 8.354, 24.257], [4.277, 7.064, 24.624], [8.879, 6.437, 16.24], [9.532, 3.105, 24.259], [9.58, 9.588, 20.001], [4.281, 5.69, 23.156], [7.783, 4.255, 24.687], [7.783, 7.063, 24.627], [4.282, 1.815, 24.634], [9.468, 4.997, 20.215], [2.53, 4.574, 22.868], [2.188, 1.892, 19.562], [2.25, 8.071, 16.934], [9.532, 4.569, 22.864], [6.031, 3.104, 24.26], [9.532, 8.354, 24.258], [4.372, 0.287, 20.959], [0.781, 7.063, 24.631], [4.282, 0.443, 23.161], [2.525, 7.1, 22.673], [7.752, 5.691, 21.017], [0.782, 1.814, 24.632], [4.311, 6.126, 21.099], [10.29, 2.85, 17.351], [2.502, 10.463, 20.165], [2.533, 1.852, 22.679], [4.662, 7.284, 15.983], [9.555, 1.233, 20.456], [2.531, 3.106, 24.261], [0.811, 0.438, 21.088], [7.43, 8.351, 19.978], [4.442, 4.604, 18.274], [6.032, 4.572, 22.869], [6.032, 7.098, 22.675], [6.464, 2.664, 20.681], [0.715, 5.779, 21.0], [6.327, 3.633, 17.28], [7.618, 0.584, 21.044], [7.782, 0.44, 23.159], [0.78, 5.692, 23.157], [9.552, 1.512, 18.523], [9.494, 7.022, 19.469], [7.781, 1.813, 24.629], [0.782, 0.442, 23.16], [8.751, 8.778, 17.859], [7.783, 5.689, 23.157], [9.534, 7.097, 22.675], [6.031, 8.355, 24.257], [2.532, 9.826, 22.87], [2.387, 8.179, 14.437], [2.821, 4.263, 20.112], [4.159, 8.041, 14.231], [1.712, 3.323, 19.66], [5.624, 9.391, 17.225], [6.449, 5.527, 15.308], [8.909, 8.415, 19.34], [2.305, 8.494, 19.927], [7.795, 4.874, 12.237], [9.129, 3.402, 15.877], [1.631, 8.654, 15.69], [4.958, 8.414, 19.728], [5.706, 4.291, 19.915], [9.106, 4.415, 18.317], [8.313, 3.087, 20.585], [2.564, 0.73, 16.73], [6.265, 9.686, 15.809], [6.146, 1.26, 19.102], [2.856, 10.432, 18.038], [0.364, 3.244, 20.479], [1.249, 3.91, 18.296], [3.869, 1.16, 16.096], [0.122, 8.527, 15.595], [4.977, 5.865, 15.323], [8.976, 8.126, 16.252], [1.458, 1.756, 16.786]]}, "structure_after_r2SCAN": {"cell_angstrom": [10.5, 10.5, 30.0], "elements": "Si O Si O O O O O O Si O O O O Si Si O Si O Si O O O O Si O Si Si O O Si O O Si Si Si O O O Si O Si O O O Si Si Si Si O O O O O O O O O O O Si Si O O Si O O Si O O O O Hf O O O O O O O O O O O Hf Hf Hf O Hf O O O O O Hf Hf O O Hf O Hf O O O Hf O O O O Hf Hf O O Hf O O O O Hf Hf O O Hf Hf O O Hf O O Hf O O O Hf Hf O O O Hf O Hf O Hf O O O Al P O O P O O O P O O O O P P O O O O O O P Al O", "tags": "11101010110010101110000110000110000010011010110111100110111000100001110011112122211211121222111221212222121122212221211121121112211112211221222211111111111111111111111111", "positions_angstrom": [[5.252, 9.558, 11.488], [10.177, 1.089, 10.299], [2.471, 8.892, 11.51], [9.895, 1.526, 6.241], [6.051, 2.78, 12.346], [2.95, 8.216, 5.519], [3.96, 8.839, 12.322], [3.954, 6.67, 8.944], [8.613, 2.29, 12.198], [9.744, 1.192, 11.889], [7.539, 0.433, 5.473], [5.524, 9.154, 5.444], [1.502, 7.623, 11.771], [8.316, 4.594, 7.885], [8.031, 9.288, 11.554], [4.426, 3.384, 8.767], [3.398, 2.06, 12.6], [7.23, 4.526, 9.064], [1.914, 2.212, 10.555], [0.412, 2.685, 6.784], [1.203, 8.597, 7.43], [1.874, 0.763, 8.408], [1.94, 2.366, 6.368], [7.468, 5.922, 9.886], [8.334, 6.114, 11.262], [10.326, 4.081, 6.219], [7.068, 9.426, 5.914], [8.041, 10.284, 8.514], [0.317, 2.795, 8.413], [5.366, 8.641, 10.15], [1.997, 1.483, 12.011], [9.375, 7.399, 7.464], [2.1, 6.208, 7.013], [9.219, 7.242, 5.847], [4.06, 9.236, 6.174], [2.875, 1.327, 7.218], [0.558, 1.685, 12.74], [3.12, 4.274, 8.438], [8.546, 5.795, 5.522], [7.477, 3.35, 11.78], [6.61, 9.479, 12.316], [1.636, 7.568, 6.24], [8.239, 7.687, 11.656], [5.764, 4.244, 8.414], [7.481, 3.346, 10.149], [4.736, 2.139, 11.647], [8.265, 1.59, 6.35], [4.145, 8.253, 9.162], [0.62, 6.864, 10.609], [4.497, 3.03, 10.33], [7.78, 9.938, 10.063], [0.289, 7.352, 5.314], [3.415, 0.221, 6.175], [9.951, 5.894, 11.149], [2.846, 8.843, 9.937], [9.588, 9.929, 8.178], [4.249, 6.639, 13.886], [4.927, 0.592, 11.148], [9.188, 10.192, 12.246], [7.849, 1.303, 7.928], [10.303, 8.498, 8.228], [2.657, 5.803, 8.488], [1.524, 5.982, 9.618], [7.112, 9.356, 7.546], [8.732, 4.411, 6.341], [4.313, 8.902, 7.725], [8.168, 8.371, 5.313], [0.916, 1.673, 9.404], [1.961, 10.36, 11.838], [10.45, 8.085, 9.771], [4.19, 2.051, 7.864], [7.878, 3.098, 5.848], [4.088, 8.435, 17.824], [7.405, 9.461, 15.377], [1.753, 10.762, 15.607], [5.632, 6.895, 18.227], [0.718, 4.872, 24.608], [3.989, 5.305, 16.154], [4.22, 4.872, 24.609], [0.719, 10.121, 24.609], [9.471, 2.462, 22.599], [3.953, 3.213, 18.097], [3.106, 6.819, 18.511], [7.719, 10.12, 24.608], [5.996, 10.534, 20.266], [5.403, 2.293, 17.19], [6.016, 7.109, 20.197], [4.221, 10.12, 24.609], [2.386, 7.198, 20.403], [5.97, 10.438, 22.789], [5.968, 2.465, 22.6], [9.471, 10.437, 22.788], [6.374, 1.233, 15.631], [5.07, 9.833, 14.524], [7.794, 5.317, 16.537], [2.469, 8.97, 24.18], [4.216, 7.68, 24.546], [8.625, 6.993, 16.128], [9.47, 3.721, 24.182], [9.501, 10.189, 19.864], [4.22, 6.305, 23.079], [7.722, 4.871, 24.61], [7.722, 7.679, 24.549], [4.221, 2.431, 24.556], [9.399, 5.607, 20.132], [2.469, 5.19, 22.79], [2.035, 2.479, 19.461], [2.187, 8.658, 16.872], [9.47, 5.185, 22.786], [5.97, 3.72, 24.182], [9.47, 8.97, 24.18], [4.253, 0.859, 20.909], [0.72, 7.679, 24.553], [4.221, 1.058, 23.083], [2.464, 7.716, 22.595], [7.694, 6.281, 20.937], [0.72, 2.43, 24.555], [4.247, 6.719, 21.014], [10.19, 3.47, 17.274], [2.401, 11.062, 20.072], [2.472, 2.468, 22.601], [4.564, 7.712, 15.907], [9.485, 1.827, 20.373], [2.47, 3.722, 24.184], [0.732, 1.018, 21.01], [7.371, 8.911, 19.956], [4.315, 5.093, 18.274], [5.971, 5.188, 22.791], [5.971, 7.713, 22.597], [6.388, 3.197, 20.571], [0.651, 6.389, 20.916], [6.24, 4.057, 17.258], [7.57, 1.18, 20.985], [7.721, 1.055, 23.082], [0.719, 6.307, 23.079], [9.471, 2.133, 18.447], [9.436, 7.623, 19.367], [7.72, 2.429, 24.551], [0.721, 1.058, 23.082], [8.567, 9.329, 17.773], [7.722, 6.304, 23.08], [9.473, 7.713, 22.597], [5.97, 8.97, 24.179], [2.471, 10.442, 22.792], [2.252, 8.702, 14.387], [2.747, 4.813, 20.04], [4.015, 8.424, 14.228], [1.605, 3.916, 19.578], [5.44, 9.946, 17.022], [6.25, 5.872, 15.194], [8.81, 9.002, 19.25], [2.266, 9.09, 19.836], [7.794, 4.9, 12.232], [9.0, 3.98, 15.806], [1.504, 9.198, 15.643], [4.926, 8.984, 19.617], [5.629, 4.85, 19.874], [8.997, 5.014, 18.24], [8.214, 3.671, 20.496], [2.407, 1.305, 16.634], [6.099, 10.228, 15.622], [6.051, 1.688, 19.068], [2.684, 11.038, 17.953], [0.269, 3.862, 20.405], [1.165, 4.536, 18.223], [3.715, 1.72, 16.004], [0.001, 9.01, 15.577], [4.793, 6.249, 15.282], [8.803, 8.674, 16.171], [1.32, 2.354, 16.664]]}, "run_times": ["melt and quench of 2 cells with the learned potential PET-MAD, 64 runs (170 atoms): 2,314 to 6,516 s each on 4 vCPUs (AMD EPYC, Intel Xeon).", "r²SCAN relaxation, 128 runs (170 atoms): 113 to 1,440 s each on 16 vCPUs (AMD EPYC, Intel Xeon).", "HSE06 single point, 3 runs (170 atoms): 576 to 967 s each on 16 vCPUs (AMD EPYC, Intel Xeon)."]}